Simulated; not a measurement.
{"formula": "Fe2Ru4GaAl", "space_group": "P4/mmm", "property": "altermagnetism and spin splitting", "method": {"name": "r²SCAN", "program": "dft", "known_error": "Its classing of a given order agreed with a second analysis for all 137 antiferromagnets in our tests, so it is as sure as the calculated order and structure."}, "notes": ["The remaining notes are on the crystal's structure and ground state.", "r²SCAN can give a metal moments that are too large, or that the real one lacks, and can choose the wrong order."], "caution": "The crystal's structure or ground state is in some doubt; see the notes after the results.", "values": {"is_altermagnet": false, "largest_spin_moment_within_a_sphere_μB": 3.15}, "structure": {"cell": {"a": 4.204, "c": 5.948}, "sites": [["Fe", "1a", 0, 0, 0], ["Fe", "1d", 0.5, 0.5, 0.5], ["Ru", "4i", 0, 0.5, 0.249], ["Ga", "1b", 0, 0, 0.5], ["Al", "1c", 0.5, 0.5, 0]], "relaxed_in": "r²SCAN", "starting_structure": "a calculated one from the Open Quantum Materials Database"}, "ground_state": {"method": "r²SCAN", "program": "dft", "energy_above_hull_meV_per_atom": 0, "magnetic_order": "antiferromagnetic"}, "notes_on_the_results": {"notes": ["In the calculated order, spins are opposed in half of the Fe1–Fe1 pairs at 4.20 Å and in half of the Fe2–Fe2 pairs at 4.20 Å. An element's sites are numbered as they come in the structure. The real crystal's pattern can be another.", "It isn't an altermagnet, since a translation takes one spin's atoms to the other's, which makes the two spins' bands the same at every k-point. None of the orders that were searched is one.", "The remaining notes are on the crystal's structure and ground state.", "In its magnetic order, a distortion strains the crystal by up to 0.2%, which is averaged out in the structure that is given."]}}